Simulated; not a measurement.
{"formula": "La4AgAu3", "space_group": "Pm", "property": "orbital make-up of the electronic states", "method": {"name": "r²SCAN, with Löwdin's projections of the states", "program": "our DFT code", "known_error": "In our tests on 61 crystals, our DFT code and VASP agreed within 0.05 eV on a centre and 1 point on a share nine times in ten, but another choice of orbitals often changes a share by 10 to 60% of itself, and typically moves a centre by 0.1 eV, or by 0.3 for an early metal's d and 0.7 for a metal's p."}, "notes": ["Our DFT code projects the states on free atoms' orbitals, made orthogonal by Löwdin's method, and our own script averages over energy, so counts and shares are approximate.", "A shell's centre is the mean energy of the middle 80% of its filled states, over all its element's atoms, and its marks are the means around their 10% and 90% points. Its count includes its share of the bonds, so a formally empty shell has one too.", "Energies are from the Fermi level, and states are counted down to −12 eV, or −17 for La 5d. A shell may have gaps between its marks, so its centre is a mean and needn't be a level. Weight in a distant band can pull a mark far out, and the centre too.", "Densities of states are of both spins, and are converged to about 5%, except beside narrow peaks and in dips. Those at the Fermi level are averaged over about 0.1 eV, so beside a steep edge they take in its tail.", "The rest of the states lies in shells that aren't named, such as most elements' outer s, or in no orbital, as between the atoms. Most metals' empty p shells aren't projected on, so their neighbours' counts and shares take in part of that weight.", "The d shell of La is wide enough to take in part of the neighbours' states, so its weight in the filled states and at the Fermi level can be too high.", "The f shell of La is empty in the free atom, so its count is mixed in from other states, and its weight in the filled states and at the Fermi level depends much on the projection.", "These states are calculated without spin–orbit coupling, which would split Au 5d."], "values": {"filled_shells": {"La 5d": {"electrons_per_atom": 2.2, "centre_eV": -2.03, "lower_mark_eV": -5.5, "upper_mark_eV": -0.2}, "La 4f": {"electrons_per_atom": 0.1, "centre_eV": -2.13, "lower_mark_eV": -5.4, "upper_mark_eV": -0.1}, "Ag 4d": {"electrons_per_atom": 9.7, "centre_eV": -5.33, "lower_mark_eV": -5.8, "upper_mark_eV": -4.5}, "Au 5d": {"electrons_per_atom": 9.5, "centre_eV": -5.02, "lower_mark_eV": -5.7, "upper_mark_eV": -4.4}}, "states_at_the_fermi_level_per_eV_per_atom": 0.69, "mean_states_per_eV_per_atom_in_ranges_from_the_fermi_level": {"−1.5 to 0 eV": 0.65, "−0.3 to 0 eV": 0.84, "0 to 0.3 eV": 0.77, "0 to 1.5 eV": 1.25}, "shares_at_the_fermi_level_percent": {"La 5d": 67, "La 4f": 8, "Au 5d": 3, "Ag 4d": 1, "the rest": 21}, "states_at_the_fermi_level_per_eV_per_atom_of_its_element": {"La 5d": 0.93, "La 4f": 0.12, "Ag 4d": 0.034, "Au 5d": 0.05}}, "structure": {"cell": {"a": 5.957, "b": 4.894, "c": 7.64, "beta": 90.06}, "sites": [["La", "1a", 0, 0, 0], ["La", "1a", 0.2035, 0, 0.5069], ["La", "1b", 0.4859, 0.5, 0.1273], ["La", "1b", 0.7063, 0.5, 0.6375], ["Ag", "1a", 0.7053, 0, 0.3526], ["Au", "1a", 0.506, 0, 0.8591], ["Au", "1b", 0.2006, 0.5, 0.7745], ["Au", "1b", 0.9849, 0.5, 0.279]], "relaxed_in": "r²SCAN", "starting_structure": "a calculated one from the Open Quantum Materials Database"}, "ground_state": {"method": "r²SCAN", "program": "our DFT code", "energy_above_hull_meV_per_atom": 1, "magnetic_order": "none"}, "notes_on_the_results": {"notes": ["Within 1.5 eV of the Fermi level the density of states, per eV and atom and averaged over about 0.1 eV, is highest (1.65) at +1.00 eV. Within 1.5 eV of the Fermi level it is lowest (0.20) at the lower end of that range."]}, "run_times": {"this_property": ["Our DFT code, r²SCAN single point with density of states (8 atoms, 210 k-points, 1,386-point k-mesh for the density of states): 69 s on 16 vCPUs (AMD EPYC)."]}}